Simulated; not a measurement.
{"formula": "Ba3ZnOs2O9", "space_group": "P6_3/mmc", "property": "band gap", "method": {"name": "HSE06, without phonons or spin–orbit coupling", "program": "dft", "known_error": "In our one test on a magnet of a 4d or 5d metal HSE06's gap was about 2 eV wider than the measured one, and in 44 magnetic insulators of 3d metals it missed by 0.7 eV on average."}, "notes": ["Whether the gap is direct is judged in the zone of the magnetic cell, which is twice as large as the crystal's primitive cell and folds its bands.", "Spin–orbit coupling, which is left out, may change this gap.", "The remaining notes are on the crystal's structure and ground state.", "The magnetic orders were compared without spin–orbit coupling, which is strong on Os, and can change which is lowest.", "r²SCAN can choose the wrong magnetic order, or give one to a crystal that really has none."], "caution": "The crystal's structure or ground state is in some doubt; see the notes after the results.", "values": {"band_gap_eV": 2.4, "gap_type": "indirect", "least_direct_gap_eV": 2.54, "band_gap_with_spin_orbit_eV": null}, "structure": {"cell": {"a": 5.797, "c": 14.104}, "sites": [["Ba", "2b", 0, 0, 0.25], ["Ba", "4f", "1/3", "2/3", 0.0875], ["Zn", "2a", 0, 0, 0], ["Os", "4f", "1/3", "2/3", 0.6598], ["O", "6h", 0.5089, 0.0178, 0.25], ["O", "12k", 0.1732, 0.3464, 0.5849]], "relaxed_in": "r²SCAN", "starting_structure": "a calculated one from the Open Quantum Materials Database"}, "ground_state": {"method": "r²SCAN", "program": "dft", "energy_above_hull_meV_per_atom": 0, "band_gap_eV": 1.2, "band_gap_with_spin_orbit_eV": 0.93, "magnetic_order": "antiferromagnetic"}, "notes_on_the_results": {"notes": ["HSE06 with spin–orbit coupling isn't set up here for magnets. The change that the coupling makes in r²SCAN would leave a gap of 2.13 eV, but what it does to this partly filled shell there needn't hold in HSE06.", "The remaining notes are on the crystal's structure and ground state.", "The ground state's band edges weren't searched for again with spin–orbit coupling, so its gap with that may be too wide."]}, "run_times": {"this_property": ["HSE06 single point with band energies (60 atoms, 8 k-points, bands at 8 k-points, spin-polarised): 4.3 min on 32 vCPUs (Intel Xeon)."]}}